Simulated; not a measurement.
{"formula": "FeI3Cl4", "space_group": "Imm2", "property": "Bader charges", "method": {"name": "r²SCAN+U+rVV10 (U = 2.5 eV on Fe), with Bader's analysis of the density", "program": "our DFT code", "known_error": "In our tests on over 100 crystals, our DFT code's and VASP's mean charges of an element differed by 0.01 e in the median, and by about 0.3 e at most, in perchlorates, where our DFT code's match a calculation with all the electrons."}, "notes": ["Sites are numbered by element in the order of the structure's list, and are given only where an element's atoms differ by 0.05 e or more.", "A Bader charge is not an oxidation state: in a salt it's usually smaller, and in an alloy it also counts how the atoms share the space.", "Our own script averages the atoms' charges, and gives any maximum of the density on a bond between two like atoms of a non-metal or metalloid to those atoms.", "The values leave out spin–orbit coupling.", "The remaining notes are on the crystal's structure and ground state.", "In our tests on five chlorides and bromides, the gap in r²SCAN with a U was up to 1.5 eV too narrow.", "r²SCAN+U+rVV10 can choose the wrong magnetic order, or give one to a crystal that really has none."], "values": {"mean_charges_e": {"Fe": 1.6, "I": 0.25, "Cl": -0.58}, "charges_of_unlike_sites_e": {"I1": 0.3, "I2": 0.22}, "mean_basin_volumes_Å3": {"Fe": 11.2, "I": 43.4, "Cl": 35.5}}, "structure": {"cell": {"a": 8.727, "b": 10.801, "c": 6.164}, "sites": [["Fe", "2a", 0, 0, 0], ["I", "2b", 0, 0.5, 0.1055], ["I", "4d", 0, 0.31, 0.3979], ["Cl", "4c", 0.2024, 0, 0.2063], ["Cl", "4d", 0, 0.1715, 0.7957]], "relaxed_in": "r²SCAN+U+rVV10 (U = 2.5 eV on Fe)", "starting_structure": "a calculated one from the Alexandria database"}, "ground_state": {"method": "r²SCAN+U+rVV10", "program": "our DFT code", "energy_above_hull_meV_per_atom": 113, "magnetic_order": "antiferromagnetic"}, "notes_on_the_results": {"notes": ["The basins leave out 3% of the cell, where the density is under 0.001 electrons per bohr³."]}, "run_times": {"this_property": ["Our DFT code, r²SCAN+U+rVV10 single point with Bader charges (16 atoms, 72 k-points, spin-polarised): 51 s on 16 vCPUs (Intel Xeon)."]}}